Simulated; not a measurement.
{"step": "CCHCHCHCC* → CCHCHCHC* + C*", "face": "Al₃Sc(111)", "about": "Part of a network of reactions for the thermal atomic layer deposition of Al3Sc on itself. The slab was cut from the crystal at rev-vdW-DF2's lattice (a = 4.094 Å), and is 7.3 Å thick, with its lowest 50% of atoms held and Al and Sc outermost. In rev-vdW-DF2 it had the lowest surface energy of 9 endings of 5 low-index faces that aren't polar, each in its smallest cell, at chemical potentials midway between those of the film's equilibria with its two neighbouring solids. In rev-vdW-DF2's tests of this slab with Cl, CO and an adatom, a finer k-mesh than the energies' moved an energy of adsorption by up to 0.03 eV (2.3%), a wider cell (where the site was the same) by 0.04 eV (2.8%), and more held layers by 0.11 eV (7.6%), where the percentages are of those energies' mean size.", "method": "Plane-wave PAW DFT in our DFT code. rev-vdW-DF2 made the structures and vibrations, from starts that learned potentials proposed, and r²SCAN+rVV10, optB88-vdW and RPBE are single points on those structures. optB88-vdW is close kin to rev-vdW-DF2, so their agreement shows little, and RPBE has no dispersion, so it binds large fragments too weakly. A star marks what is adsorbed. Each fragment is alone in its cell on a clean face, where a film that grows is crowded and rough. Energies are electronic, with no zero-point energy unless they say so. The slab is Al48Sc16, with its lowest 32 atoms held, in a cell of 1.16 nm² by 25 Å, with a dipole correction. Its k-mesh is 2×2 shifted for structures and 3×3 shifted for energies, which are extrapolated from a Gaussian smearing of 0.2 eV. Each energy had a search for lower electronic states. rev-vdW-DF2's also tested for a magnet, and the other methods have spin only where it found one. Wavenumbers are with the slab held still, so by the reduced mass the stretch of a bond to one of its atoms is too low, by up to about half where that atom is much the lighter. Reactants and products are each at their lowest found, and apart, from runs that aren't among those timed here. Atoms count as bonded within 1.22 times the sum of their covalent radii plus 0.1 Å, and hollows of different stacking aren't told apart.", "search": "The learned potential PET-MAD began 18 scans and 40 guesses with the bonds half made, and refined the lowest, which it also tried at 24 other places. Another learned potential climbed from 32 copies of the lowest tops. DFT tried 1 of the lowest paths, and a lower one may exist. Moves between sites and conformers are taken to be faster than the step. One calculator jumped between all these structures, which is the likely cause of any warning on its trajectory's energy.", "known_errors": ["Against 15 barriers of small molecules on Ru, Rh, Ir and NiAl, derived from measurements (three are those of functionals that match molecular beams, one of them RPBE), the mean absolute error was 0.41 eV (46% of the mean size) in rev-vdW-DF2, 0.50 (55%) in r²SCAN+rVV10, 0.35 (39%) in optB88-vdW and 0.16 (18%) in RPBE. On average rev-vdW-DF2 put the 7 from the gas 0.56 eV (77%) too low, the 5 splittings on the surface 0.29 eV (31%) too low and the 3 recombinations 0.28 eV (22%) too high. In rev-vdW-DF2, 29 differences between them of over 0.2 eV (0.87 on average) were 58% off, and 86% had the right sign. So rev-vdW-DF2 missed our pass mark (0.2 eV and 25%, with differences under 50% off and 85% right in sign). RPBE met it. Trends between faces are barely tested. No measured case had a halogen, a precursor or a large ligand, or was on Mo or a silicide.", "A random 162 steps were searched again on PET-MAD alone, about three times as hard and from another seed. In rev-vdW-DF2 its top was over 0.1 eV lower (about 14% of a typical barrier) in 24, and that much higher in 11. Only 10 of the lower ones were converged saddles that lead to the products, and those were at most 0.5 eV lower.", "As a test of the program alone, VASP made r²SCAN+rVV10 single points on the same structures for 1099 steps of smaller fragments without spin. Its barriers differed from our DFT code's by a mean 0.004 eV (0.6% of their mean size), and by at most 0.03."], "outcome": "The top is a saddle that was converged on DFT's forces, with a negative curvature along its mode. DFT relaxations from its two sides gave the structures before and after it. Those could stop at 0.05 eV/Å, so either may be a shelf and no true minimum.", "top_above_the_reactants_eV": {"rev-vdW-DF2": 0.67, "r²SCAN+rVV10": 0.59, "optB88-vdW": 0.6, "RPBE": 0.96, "range": "0.37 eV, 52% of their mean size (0.08 eV without RPBE)"}, "reaction_energy_eV": {"rev-vdW-DF2": -0.54, "r²SCAN+rVV10": -0.6, "optB88-vdW": -0.59, "RPBE": -0.21, "range": "0.39 eV, 80% of their mean size (0.06 eV without RPBE)", "signs": "agree"}, "rates": {"about": "By transition-state theory, at kT/h over the highest in free energy of the top and the two sides, with no tunnelling, diffusion or count of equivalent paths. Where two fragments meet, a constant is per site, and is to be multiplied by both coverages. The adsorbate's atoms vibrate harmonically on a rigid slab, with imaginary modes and those under 50 cm⁻¹ raised to that, which understates the entropy of what is loosely bound.", "°C": [200, 300, 400], "forward": {"rev-vdW-DF2_zero_point_change_to_the_top_eV": -0.06, "rev-vdW-DF2_prefactor_over_the_top_at_300_°C_per_s": "3.9e+12", "log10_rate_constant_per_s": {"rev-vdW-DF2": [6.0, 7.2, 8.0], "r²SCAN+rVV10": [6.9, 7.9, 8.7], "optB88-vdW": [6.8, 7.8, 8.5], "RPBE": [3.0, 4.7, 5.9], "range": [3.9, 3.2, 2.8], "range_without_RPBE": [0.9, 0.7, 0.7]}}, "backward": {"rev-vdW-DF2_zero_point_change_to_the_top_eV": -0.03, "rev-vdW-DF2_prefactor_over_the_top_at_300_°C_per_s": "1.1e+13", "log10_rate_constant_per_s": {"rev-vdW-DF2": [0.5, 2.7, 4.3], "r²SCAN+rVV10": [0.7, 2.9, 4.4], "optB88-vdW": [0.7, 2.9, 4.4], "RPBE": [0.9, 3.1, 4.6], "range": [0.4, 0.4, 0.3], "range_without_RPBE": [0.2, 0.2, 0.1]}}}, "in_rev-vdW-DF2": {"apart": {"CCHCHCHCC*": "C to 2 Al and 1 Sc (×2); C to 1 Sc", "C*": "C to 4 Al and 2 Sc", "CCHCHCHC*": "C to 2 Al and 1 Sc (×2)"}, "along_the_path": {"before": {"eV_against_the_top_on_the_structures_mesh": -0.61, "parting_C1–C2_Å": 1.5, "bonded": "C to 3 Al and 1 Sc; C to 2 Al and 1 Sc (×2)"}, "top": {"eV_against_the_top_on_the_structures_mesh": 0.0, "parting_C1–C2_Å": 2.16, "bonded": "C to 3 Al and 2 Sc; C to 2 Al and 1 Sc (×2)"}, "after": {"eV_against_the_top_on_the_structures_mesh": -0.45, "parting_C1–C2_Å": 2.85, "bonded": "C to 3 Al and 2 Sc; C to 2 Al and 1 Sc (×2)"}}, "at_the_top": {"bonds_to_the_slab_Å": {"C1–Al(s)": [1.92, 1.95, 2.12], "C1–Sc(s)": [2.37, 2.45], "C2–Al(s)": [2.0, 2.04], "C2–Sc(s)": [2.26], "C9–Al(s)": [2.02, 2.04], "C9–Sc(s)": [2.2]}, "own_bonds_Å": {"C2–C3": 1.42, "C3–H4": 1.1, "C3–C5": 1.4, "C5–H6": 1.09, "C5–C7": 1.42, "C7–H8": 1.1, "C7–C9": 1.39}, "bader_charge_e": -5.09, "bader_charges_e": {"C1": -2.23, "C2": -1.29, "C3": -0.01, "H4": 0.02, "C5": -0.03, "H6": 0.02, "C7": -0.02, "H8": 0.02, "C9": -1.55}, "work_function_eV": {"clean": 4.43, "with_it": 4.1}, "d_band_centre_of_the_bonded_atoms_when_clean_eV": 1.94, "largest_move_of_a_slab_atom_Å": 0.46, "wavenumbers_cm-1": "308i 79 182 192 288 314 360 382 394 458 503 585 717 733 830 874 929 960 1123 1212 1246 1326 1420 1469 2957 2966 3060", "structure_Å": "C1 0.00 0.00 -0.09; C2 1.26 -1.24 1.15; C3 0.92 -1.32 2.53; H4 1.52 -0.73 3.24; C5 -0.08 -2.11 3.10; H6 -0.14 -2.09 4.19; C7 -0.99 -2.99 2.45; H8 -1.52 -3.66 3.15; C9 -1.25 -3.13 1.09; Sc(s) 0.03 -0.51 -2.40; Sc(s) 0.00 2.44 -0.20; Al(s) 0.00 -2.12 -0.13; Al(s) -1.89 0.33 -0.09; Al(s) 1.92 0.36 0.05; Sc(s) 2.89 -2.28 -0.03; Sc(s) -2.91 -2.41 -0.15; Al(s) -1.41 -4.90 0.08"}}, "doubts": ["Some of these results are doubtful; see the notes after them."], "notes_on_the_results": {"doubts": ["C* has an atom of C sunk below the slab's outer ones, and lies 0.60 eV in rev-vdW-DF2 under its lowest pose without that. Sites under a face weren't sought, so another face's or fragment's may have been missed."]}, "run_times": ["a search for a fragment's poses with the learned potential PET-MAD (73 atoms): 678 s on 16 vCPUs (AMD EPYC).", "a search for a step's saddles with the learned potential PET-MAD (73 atoms): 1,148 s on 16 vCPUs (AMD EPYC).", "rev-vdW-DF2 search for a saddle and its ends in our DFT code, with the learned potential PET-MAD choosing the steps (73 atoms): 441 s on 16 vCPUs (AMD EPYC).", "rev-vdW-DF2 relaxation of a slab in our DFT code (64 atoms): 17 s on 16 vCPUs (AMD EPYC).", "rev-vdW-DF2 single point on a slab in our DFT code, with a search for lower electronic states, 3 runs (64 to 73 atoms): 14 to 177 s each on 16 vCPUs (AMD EPYC).", "r²SCAN+rVV10 single point on a slab in our DFT code, with a search for lower electronic states, 2 runs (64 to 73 atoms): 59 to 98 s each on 16 vCPUs (AMD EPYC).", "optB88-vdW single point on a slab in our DFT code, with a search for lower electronic states, 2 runs (64 to 73 atoms): 23 to 46 s each on 16 vCPUs (AMD EPYC, Intel Xeon).", "RPBE single point on a slab in our DFT code, with a search for lower electronic states, 2 runs (64 to 73 atoms): 12 to 42 s each on 16 vCPUs (AMD EPYC).", "searches for saddles and their ends with a learned potential, and not DFT (73 atoms): 23 s on one shared H100.", "rev-vdW-DF2 force constants of an adsorbate by finite differences in our DFT code, 2 runs (73 atoms): 313 to 334 s each on 16 vCPUs (AMD EPYC)."]}